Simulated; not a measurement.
{"formula": "SmOI", "space_group": "P4/nmm", "property": "electric field gradients and quadrupole couplings", "method": {"name": "r²SCAN+rVV10", "program": "our DFT code", "known_error": "In our tests on 74 crystals, 83 quadrupole couplings of various elements lay typically 10% from the measured ones, and within 25% four times in five, though small ones can be far off."}, "notes": ["The gradients are for atoms at rest. Vzz is the tensor's principal value of largest size. A coupling is the size of eQVzz/h, for the isotope's tabulated quadrupole moment Q (Stone, IAEA, INDC(NDS)-0833, 2021).", "Spin–orbit coupling is left out, which can move the gradients at and beside I. In our tests it moved some heavy elements' by next to nothing, and Bi's in Bi₂Se₃ by over half.", "Any hyperfine field from the 4f moments of Sm is left out.", "The remaining notes are on the crystal's structure and ground state.", "Sm is calculated as trivalent, with its 4f electrons held in the core, so their moment and levels are left out. Its PAW file is pslibrary's, regenerated with an added f projector that was set by agreement with VASP.", "Sm's empty 4f level may really lie below the conduction band, and narrow the gap.", "The gap in r²SCAN+rVV10 is usually too narrow, unless a real 4f level lies inside it.", "With spin–orbit coupling a gap in r²SCAN+rVV10 is usually too narrow, so it needn't be nearer the real one than the gap without.", "The ground state's values with spin–orbit coupling are our DFT code's without it, plus the changes that VASP finds in r²SCAN, since our DFT code can't add it with our PAW files that hold 4f electrons in the core."], "caution": "The crystal's structure or ground state is in some doubt; see the notes after the results.", "values": {"sites": {"Sm": {"Vzz_1e21_V_per_m2": null}, "O": {"Vzz_1e21_V_per_m2": 0.59, "asymmetry": 0.0, "isotope": "17O", "quadrupole_coupling_size_MHz": 0.367, "highest_NQR_line_MHz": 0.11}, "I": {"Vzz_1e21_V_per_m2": -5.48, "asymmetry": 0.0, "Vzz_axis": "along c", "isotope": "127I", "quadrupole_coupling_size_MHz": 91.1, "highest_NQR_line_MHz": 27.3}}}, "structure": {"origin_choice": 2, "cell": {"a": 4.004, "c": 9.206}, "sites": [["Sm", "2c", 0.25, 0.25, 0.1234], ["O", "2a", 0.75, 0.25, 0], ["I", "2c", 0.25, 0.25, 0.6725]], "relaxed_in": "r²SCAN+rVV10", "starting_structure": "a calculated one from the Materials Project"}, "ground_state": {"method": "r²SCAN+rVV10", "program": "our DFT code", "energy_above_hull_meV_per_atom": 0, "magnetic_order_without_4f_moments": "none"}, "notes_on_the_results": {"notes": ["In 10²¹ V/m², Vzz comes out as +13.6 (asymmetry 0.00) at Sm. That isn't given as a value, since the 4f electrons are frozen as a round shell, which leaves out their own gradient.", "By Löwdin's projections, I's p orbital along the axis of Vzz holds 1.82 electrons, and the two across it 1.78 each on average. These counts move charge from anions to cations, so they compare only between sites with like neighbours, and to about 0.03 electron. In our tests an imbalance of under 0.2 electron followed the gradient poorly.", "The remaining notes are on the crystal's structure and ground state.", "Learned potentials relaxed some other structures of this formula and put them higher, and DFT didn't calculate them, so one may still be lower.", "The ground state's band edges weren't searched for again with spin–orbit coupling, so its gap with that may be too wide."]}, "run_times": {"this_property": ["Our DFT code, r²SCAN+rVV10 single point with electric field gradients (6 atoms, 256 k-points): 14 s on 4 vCPUs (Intel Xeon).", "Our DFT code, r²SCAN+rVV10 single point (6 atoms, 256 k-points): 16 s on 4 vCPUs (Intel Xeon).", "Together these used 2.0 vCPU-minutes."]}}